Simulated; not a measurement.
{"formula": "Y2Sc3Si4", "space_group": "P2_1/c", "property": "plasma frequency and Fermi velocity", "method": {"name": "r²SCAN", "program": "The DFT code and BoltzTraP2 26.3.1", "known_error": "In our tests on 28 metals, its plasma frequencies missed the measured ones by 13% in the median and were mostly too high, most of all in the magnets Fe and FeSn, at 1.7 and 2.6 times the measured."}, "notes": ["BoltzTraP2 interpolated the bands from 444 irreducible k-points. The sums over the Fermi surface are at 300 K, without spin–orbit coupling. The plasma frequency is Drude's, unscreened. All electrons are taken to have one mean free path λ, which isn't calculated. Correlations that make electrons heavier are left out."], "structure": {"cell": {"a": 7.378, "b": 7.401, "c": 7.077, "beta": 108.16}, "sites": [["Y", "4e", 0.3049, 0.1749, 0.4263], ["Sc", "2a", 0, 0, 0], ["Sc", "4e", 0.2503, 0.6789, 0.2507], ["Si", "4e", 0.0063, 0.1214, 0.6275], ["Si", "4e", 0.4223, 0.5359, 0.6339]], "relaxed_in": "r²SCAN", "starting_structure": "a calculated one from the Alexandria database"}, "values": {"plasma_frequency_eV": 2.06, "rms_fermi_velocity_1e5_m_per_s": 2.1, "resistivity_times_mean_free_path_1e-16_ohm_m2": 25.6, "lowest_plasma_frequency_eV": 1.56, "highest_plasma_frequency_eV": 2.28, "resistivity_times_mean_free_path_along_best_axis_1e-16_ohm_m2": 20.6, "resistivity_times_mean_free_path_along_worst_axis_1e-16_ohm_m2": 41.4}, "ground_state": {"method": "r²SCAN", "program": "dft", "energy_above_hull_meV_per_atom": 0, "magnetic_order": "none"}, "notes_on_the_results": {"notes": ["The plasma frequency is 2.28 eV along b, 2.26 at 13° from [10−1] and 1.56 at 10° from [101], with a root mean square of 2.06. On their own k-mesh, these sums have 0.75 states per eV and atom at the Fermi level.", "The resistivity times λ is 20.6 × 10⁻¹⁶ Ω m² along b, 22.6 at 13° from [10−1] and 41.4 at 11° from [101], with a harmonic mean of 25.6."]}, "run_times": {"this_property": ["r²SCAN single point with band energies, 5 runs (18 atoms, 150 k-points): from 19 s (bands at 63 k-points) to 44 s (bands at 444 k-points) on 16 vCPUs (AMD EPYC), summing to 2.6 min.", "BoltzTraP2, band interpolation and Boltzmann transport, 3 runs (18 atoms, 10 bands): from 2 s (63 irreducible k-points) to 3 s (444 irreducible k-points) on 4 vCPUs (AMD EPYC), summing to 8 s.", "Together these used 42 vCPU-minutes."]}}